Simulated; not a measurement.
{"formula": "RhSnTe", "space_group": "P2_1/c", "property": "lattice thermal conductivity", "of": {"temperature_K": 600}, "method": {"name": "the phonons' Boltzmann equation with three-phonon, four-phonon and isotope scattering, and wave-like tunnelling between branches, on forces from r²SCAN", "program": "The DFT code, phono3py 4.13 and FourPhonon 1.3, with our own scripts for the force constants", "known_error": "In our test of r²SCAN near 300 K on 44 crystals that are bonded in three dimensions, it lay typically 13% above single crystals' measured values and 50% above polycrystals', and one in ten was off by a factor of 2."}, "notes": ["The crystal is taken as perfectly ordered, and any mixing of its elements on one kind of site, as in a solid solution, would usually lower the conductivity, and greatly if their masses differ widely.", "The conductivity is a mean over directions, for the perfect lattice as it is at 0 K, whether or not that survives to this temperature.", "The force constants were fitted to the forces in 118 randomly displaced supercells, with Born charges found by perturbation theory with r²SCAN.", "The strongest bonds set the cubic forces' share, which says little of a loosely held atom.", "The carriers' medians are weighted by the heat that each mode carries, and that of the free path needn't be the product of the other two. These medians follow whichever modes still carry the heat, so more scattering can raise them.", "Branches are counted from the lowest at each wavevector.", "The phonons' mesh has 729 wavevectors, and a listed mode's share of the heat is that of all its equivalent wavevectors together. The modes nearest Γ also stand for the longer waves that the mesh misses, so their shares, and those of the lowest frequencies, depend on the mesh.", "Tunnelling between branches is in the conductivity, and is left out of the shares of the heat and of the medians.", "Wavevectors q are in the reciprocal axes of the conventional cell.", "The values leave out spin–orbit coupling."], "caution": "The crystal's structure or ground state is in some doubt; see the notes after the results.", "values": {"conductivity_W_per_m_K": 5.4, "conductivity_by_axis_W_per_m_K": {"a": 5.3, "b": 5.9, "c": 5.5}, "principal_conductivities_W_per_m_K": [4.6, 5.8, 5.9], "isotopically_pure_conductivity_W_per_m_K": 5.5, "conductivity_in_100_nm_grains_W_per_m_K": 3.6, "conductivity_by_axis_within_one_100_nm_grain_W_per_m_K": {"a": 3.4, "b": 4.2, "c": 3.7}, "frequency_below_which_heat_is_carried_in_100_nm_grains_cm-1": {"50%": 64, "90%": 134}, "percent_of_heat_by_the_lowest_three_branches_in_100_nm_grains": 59, "lattice_thermal_diffusivity_mm2_per_s": 3.0, "isochoric_heat_capacity_MJ_per_m3_K": 1.81, "heat_carriers": {"median_free_path_nm": 37, "median_speed_km_per_s": 2.2, "median_lifetime_ps": 15, "percent_of_heat_capacity_that_carries_half_the_heat": 1.8}, "frequency_below_which_heat_is_carried_cm-1": {"50%": 53, "90%": 122}, "percent_of_heat_by_frequency_cm-1": {"0 to 20": 8, "20 to 40": 26, "40 to 60": 24, "60 to 80": 17, "80 to 100": 9, "100 to 120": 5, "120 to 140": 5, "140 to 160": 3, "over 160": 2}, "percent_of_heat_by_branch": {"1": 31, "2": 21, "3": 19, "4": 4, "5": 5, "6": 3, "7 to 36": 18}, "modes_that_carry_the_most_heat": [{"branch": 1, "at": "q = (1/9, 0, 0)", "equivalent_wavevectors": 2, "frequency_cm-1": 13, "speed_km_per_s": 2.1, "lifetime_ps": 310, "percent_of_heat": 2.0}, {"branch": 1, "at": "q = (0, 0, 1/9)", "equivalent_wavevectors": 2, "frequency_cm-1": 14, "speed_km_per_s": 2.6, "lifetime_ps": 160, "percent_of_heat": 1.6}, {"branch": 3, "at": "q = (1/9, 0, −1/9)", "equivalent_wavevectors": 2, "frequency_cm-1": 29, "speed_km_per_s": 4.4, "lifetime_ps": 51, "percent_of_heat": 1.5}, {"branch": 3, "at": "q = (0, 0, 1/9)", "equivalent_wavevectors": 2, "frequency_cm-1": 27, "speed_km_per_s": 4.5, "lifetime_ps": 50, "percent_of_heat": 1.5}, {"branch": 3, "at": "q = (1/9, 0, 0)", "equivalent_wavevectors": 2, "frequency_cm-1": 28, "speed_km_per_s": 4.4, "lifetime_ps": 47, "percent_of_heat": 1.3}, {"branch": 1, "at": "q = (1/9, 1/9, −1/9)", "equivalent_wavevectors": 4, "frequency_cm-1": 21, "speed_km_per_s": 2.6, "lifetime_ps": 79, "percent_of_heat": 1.3}, {"branch": 1, "at": "q = (0, 1/9, 0)", "equivalent_wavevectors": 2, "frequency_cm-1": 12, "speed_km_per_s": 2.2, "lifetime_ps": 180, "percent_of_heat": 1.3}, {"branch": 3, "at": "q = (1/9, 1/9, 0)", "equivalent_wavevectors": 4, "frequency_cm-1": 38, "speed_km_per_s": 4.5, "lifetime_ps": 24, "percent_of_heat": 1.2}], "heat_capacity_weighted_anharmonic_linewidth_percent_of_frequency": 1.0, "cubic_forces_at_classical_thermal_displacements_percent_of_harmonic": 22, "four_phonon_percent_of_heat_carrying_phonons_scattering": 8, "tunnelling_percent_of_conductivity": 3}, "structure": {"cell": {"a": 6.723, "b": 6.642, "c": 6.815, "beta": 116.92}, "sites": [["Rh", "4e", 0.234, 0.0024, 0.2162], ["Sn", "4e", 0.1506, 0.6517, 0.3344], ["Te", "4e", 0.3441, 0.1283, 0.6316]], "relaxed_in": "r²SCAN", "starting_structure": "a calculated one from the Open Quantum Materials Database"}, "ground_state": {"method": "r²SCAN", "program": "dft", "energy_above_hull_meV_per_atom": 0, "magnetic_order": "none"}, "notes_on_the_results": {"notes": ["The direction of the lowest principal value lies 27° from the normal to b and c.", "The conductivity would be 10% higher without four-phonon scattering, and 1% lower in the relaxation-time approximation.", "Our own correction for the longest sound waves, which phono3py's mesh samples poorly, gives 10% of the conductivity.", "The grains' walls are taken to scatter every phonon. The conductivity in grains includes 0.15 W/(m K) of tunnelling, which was calculated again with the walls' scattering added to the modes' widths. The values by axis within one grain include tunnelling.", "By the fitted force constants, the lowest optical mode at Γ is 64 cm⁻¹, with 49% of its kinetic energy on Sn, 38% on Te and 14% on Rh; and the lowest mode of the waves that double the cell, at q = (1/2, 0, 0), is 45 cm⁻¹, moving the atoms mostly along c, with 42% of its kinetic energy on Sn, 34% on Te and 24% on Rh. A mode can be low because its atoms are heavy, so these shares needn't show which atom is held most loosely.", "A separate calculation of its harmonic spectrum, by frozen waves, found no imaginary mode at its own wavevectors.", "The remaining notes are on the crystal's structure and ground state.", "Learned potentials relaxed some other structures of this formula and put them higher, and DFT didn't calculate them, so one may still be lower.", "In r²SCAN, a gap as narrow as this crystal's is often half the real one, or less."]}, "run_times": {"this_property": ["Drawing of randomly displaced supercells: 2 s on 4 vCPUs (AMD EPYC).", "r²SCAN single point, 102 runs: from 9 s (48 atoms, 6 k-points) to 73 s (60 atoms, 16 k-points) on 16 vCPUs, summing to 42 min.", "r²SCAN single point, 20 runs (36 atoms): from 21 s (2×2×2 k-mesh) to 62 s (9 k-points) on 4 vCPUs (Intel Xeon), summing to 14 min.", "r²SCAN DFPT permittivity and Born charges with their ground state (12 atoms, 144 k-points, 320-point k-mesh for the density and further k-points of its own for the field's response): 4.6 min on 16 vCPUs (Intel Xeon).", "phono3py and FourPhonon, phonon Boltzmann transport with three-phonon scattering and randomly sampled four-phonon processes, after a fit of force constants to given forces (12 atoms, 729 three-phonon q-points): 6.3 min on 16 vCPUs (AMD EPYC).", "Together these used 15 vCPU-hours."]}}